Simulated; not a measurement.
{"formula": "Hf2CoIr", "space_group": "P4/mmm", "property": "electric field gradients and quadrupole couplings", "method": {"name": "r²SCAN", "program": "dft", "known_error": "These runs use the DFT code's usual PAW data, as the ground state did."}, "notes": ["The gradients are for atoms at rest. Vzz is the tensor's principal value of largest size. A coupling is the size of eQVzz/h, for the isotope's tabulated quadrupole moment Q (Stone, IAEA, INDC(NDS)-0833, 2021).", "Spin–orbit coupling is left out, which can move the gradients at and beside Hf and Ir. In our tests it moved some heavy elements' by next to nothing, and Bi's in Bi₂Se₃ by over half.", "The remaining notes are on the crystal's structure and ground state.", "r²SCAN puts the magnetic metals Cr, Fe and Co too low in energy beside many of their compounds, so one that has been made can seem unstable, most of all where that element is among its competing phases.", "r²SCAN can give a metal moments that are too large, or that the real one lacks, and can choose the wrong order."], "caution": "Some of these results are doubtful; see the notes after them.", "structure": {"cell": {"a": 3.197, "c": 6.536}, "sites": [["Hf", "2g", 0, 0, 0.2417], ["Co", "1c", 0.5, 0.5, 0], ["Ir", "1d", 0.5, 0.5, 0.5]], "relaxed_in": "r²SCAN", "starting_structure": "a calculated one from the Alexandria database"}, "values": {"sites": {"Hf": {"Vzz_1e21_V_per_m2": -0.81, "asymmetry": 0.0, "isotope": "177Hf", "quadrupole_coupling_size_MHz": 65.9, "highest_NQR_line_MHz": 14.1}, "Co": {"Vzz_1e21_V_per_m2": 1.68, "asymmetry": 0.0, "isotope": "59Co", "quadrupole_coupling_size_MHz": 17.1, "highest_NQR_line_MHz": 3.67}, "Ir": {"Vzz_1e21_V_per_m2": -18.8, "asymmetry": 0.0, "Vzz_axis": "along c", "isotope": "191Ir", "quadrupole_coupling_size_MHz": 371, "highest_NQR_line_MHz": 186}}}, "ground_state": {"method": "r²SCAN", "program": "dft", "energy_above_hull_meV_per_atom": 29, "magnetic_order": "ferrimagnetic"}, "notes_on_the_results": {"notes": ["By Löwdin's projections in the DFT code, Ir's d orbitals hold 7.97 electrons, and dxy + dx²−y² − (dxz + dyz)/2 − dz² is +0.03, with z along the axis of Vzz. These counts move charge from anions to cations, so they compare only between sites with like neighbours, and to about 0.03 electron. A positive imbalance makes Vzz more positive, but uneven p orbitals, which aren't counted, often outweigh it.", "The gradient at Ir is less sure than the known error says.", "At Hf and Co, a coarser mesh of k-points may change the gradient by up to a quarter, or by 0.04 × 10²¹ V/m² where it is small.", "The gradients are those of the magnetic state, whose order, uneven filling of the orbitals or slight distortion can give a site a gradient or an asymmetry that the structure's symmetry forbids. Where it makes a site's atoms differ, the largest is given. Vzz runs from −0.81 to −0.75 at Hf. An NQR line leaves out the hyperfine field of that order, which would split it.", "The remaining notes are on the crystal's structure and ground state.", "The crystal lies 29 meV per atom above another structure of this formula, one from the Materials Project in space group Fm-3m.", "Against the structure on which the magnetic orders were first compared, the lowest one's relaxation strains the crystal by up to 1.9%."]}, "run_times": {"this_property": ["r²SCAN single point with electric field gradients (8 atoms, 2,888 k-points, spin-polarised): 3.2 min on 16 vCPUs (Intel Xeon).", "r²SCAN single point with electric field gradients on a coarser k-mesh as a check (8 atoms, 1,452 k-points, spin-polarised): 12 min on 4 vCPUs (Intel Xeon).", "r²SCAN single point (8 atoms, 676 k-points, spin-polarised): 2.1 min on 4 vCPUs (AMD EPYC).", "Together these used 1.8 vCPU-hours."]}}